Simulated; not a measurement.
{"property": "hyperfine couplings of a paramagnetic defect, as ESR and ENDOR would see them", "host": "4H-SiC", "formula": "SiC", "defect": "Co on a site of Si", "symbol": "Co_Si", "charge": -1, "spin_S": "2", "lies_on": "the hexagonal site of Si", "method": "Every coupling is calculated by DFT, and not measured, in the plane-wave PAW program VASP 6.6.1 (a patched build), with the tensors as in Szász, Hornos, Marsman and Gali (Phys. Rev. B 88, 075202). Each is under its method's name: the screened hybrid HSE06; DD-PBE0, an unscreened hybrid with a share of 1/ε∞ = 0.151 of exact exchange (with ε∞ from r²SCAN in our DFT code); the meta-GGA r²SCAN; or the GGA PBEsol. With less exact exchange a trapped carrier tends to spread further. The cell has 160 sites, on r²SCAN's lattice from our DFT code, with the Γ point alone, a cutoff of 400 eV and the PAW files C, Co_pv and Si_GW. The starting structure and the spin came from an earlier search over sites, shapes and spins, in r²SCAN and HSE06 in our DFT code. HSE06 relaxed it at that spin, aiming at forces under 0.05 eV/Å. Each method was then made self-consistent at that one structure and spin, from HSE06's orbitals. To show the one k-point's error, which is probably smaller in the hybrids, PBEsol was also run on a 2×2×2 Monkhorst–Pack mesh. The contact term includes VASP's perturbative term for the core's polarisation at C and Co, which VASP finds with a GGA's potential in every method. It leaves out the frozen core's polarisation at Si. No zero-field splitting is given, since this method can't give one for spins on heavier atoms or on separate anions. The calculation is scalar-relativistic, with no spin–orbit coupling, and so has no g shift and no orbital term. It has no vibrations either. Nuclear spins, moments and abundances are from EasySpin's table, after Stone (IAEA INDC(NDS)-0658 and 0650).", "lab_check": "For transition-metal guests' own nuclei, the method missed its check against 28 measured couplings: HSE06's median error in a coupling's size was 39%, with 8 within 30%. DD-PBE0's was 39%, r²SCAN's 51% and PBEsol's 48%. Even the 16 d³ and d⁵ ions of V to Fe, which have little orbital moment, were all too small in size in HSE06, by 30 to 57%. The 5 d⁷ and d⁸ ions of Co, Ni and Cu, whose orbital term is left out, were all too large, by 15 to 216%. For nuclei other than transition-metal guests' own, the method passed its check against 73 measured couplings of 45 centres: HSE06's median error in a coupling's size was 7%, with 65 within 30%. DD-PBE0's was 7%, r²SCAN's 10% and PBEsol's 19%. HSE06's median error in 16 measured quadrupole couplings' sizes was 8%, and 58 of 71 centres had the point group of their source's model. Signs weren't checked, and many of the measured values were read from abstracts or from others' tables. Another 8 measured centres have no finished calculation.", "known_error": "In tests in HSE06 on a few centres, the largest coupling of the atom with the most spin changed by up to 7% in a cell twice as large (5 centres, in SiC, AlN, Si₃N₄ and HfO₂), by up to 3% with a higher cutoff and finer grids (9 centres), and by under 1% when relaxed further (10). In the first two of those tests, weaker couplings changed by up to 11% and 6%. All of those were at the Γ point. For five more centres in smaller cells of InGaZnO₄, In₂O₃ and ZnO, three of them at a mean-value point, the higher cutoff and finer grids changed none by over 4%. In narrower gaps the spin reaches further, and the errors are larger: for Se⁺ in Si, in PBEsol, 512 sites on a mesh changed the nearest Si's coupling by about 20%, and a weaker one by over a factor of two. Each PAW file was tested on a few small radicals or free ions, against all-electron X2C in PySCF in the same functional, with the coupling's operator by our own code. Each isotope below has VASP's error in a for the worst test with s-like spin, and for the worst with pure p or d spin, whose a comes from polarisation alone, where there was such a test. Those errors are percentages of the all-electron HSE06 value, and a positive one lies on the side away from zero. With p or d spin, much of r²SCAN's and PBEsol's difference from HSE06 in a is this error in the core's treatment, so b and the atoms' spins compare the functionals more fairly. The field gradients weren't tested in that way. Quadrupole couplings of B, Zn, Ga, Ge and In may be somewhat off. Searching 47 defects again, with three times the random moves, found a state that was over 0.1 eV lower at 5 of their 154 stable charges (3%), all in oxides.", "definitions": "Couplings are for H = S·A·I, with the state's whole spin S, and include the sign of the isotope's magnetic moment. The isotropic part a is the contact term. The axial part b is half of the dipolar principal value of largest size, so an axial tensor has a + 2b along its axis and a − b across it. At g = 2, 28.0 MHz splits a line by 1 mT. Vzz is the electric field gradient's principal value of largest size, and η is |Vxx − Vyy|/|Vzz|. In the methods other than HSE06, b and Vzz are from the principal values whose axes lie nearest to HSE06's. An atom's spin is the net spin, in electrons, of all the space that is nearer to it than to any other atom, so a vacancy's is shared among its neighbours. The parts by angular momentum are those within its PAW sphere, which misses much of a diffuse orbital and can take in some of a neighbour's. Places are in Å from the defect's middle. They and the axes are in the Cartesian frame of the primitive cell below. A small v is a vacancy.", "notes": ["Another state, with S = 1, was relaxed too, and in HSE06 lies 0.03 eV below this one, which is too close to tell which is the ground state.", "In PBEsol and PBEsol on the mesh a level is partly filled, or a filled one lies above an empty one, so there the state isn't a gapped ground state at this spin.", "Spin lies in the d shell of Co. Except in high-spin d⁵ and octahedral d³, the missing orbital term can change its couplings by up to a factor of three, or even their sign."], "structure_in_HSE06": {"in_words": "One Co lies on a 4-fold site of Si, with 4 C at 1.98 to 2.00 Å.", "atoms_as_element_x_y_z_spin": ["Co 0.00 0.00 0.00 2.84", "C 1.62 -0.94 -0.65 0.19", "C -0.01 1.87 -0.67 0.18", "C -1.63 -0.92 -0.67 0.18", "C 0.01 0.00 2.00 0.16"]}, "spin_on_all_atoms_by_element": {"HSE06": {"C": 0.93, "Co": 2.84, "Si": 0.23}, "DD-PBE0": {"C": 1.02, "Co": 2.71, "Si": 0.27}, "r²SCAN": {"C": 1.08, "Co": 2.66, "Si": 0.26}, "PBEsol": {"C": 1.19, "Co": 2.44, "Si": 0.36}, "PBEsol on the mesh": {"C": 1.17, "Co": 2.45, "Si": 0.37}}, "isotopes": {"⁵⁹Co": {"I": "7/2", "γ/2π_MHz/T": 10.077, "Q_barn": 0.42, "natural_abundance_percent": 100.0, "tests_on_radicals": {"with pure d spin": {"all_electron_a_in_HSE06_MHz": -307, "VASP's_error_percent": {"HSE06": 6, "r²SCAN": 34, "PBEsol": 7}}}}, "¹³C": {"I": "1/2", "γ/2π_MHz/T": 10.708, "natural_abundance_percent": 1.07, "tests_on_radicals": {"with s-like spin": {"all_electron_a_in_HSE06_MHz": 288, "VASP's_error_percent": {"HSE06": 1, "r²SCAN": 9, "PBEsol": 5}}, "with pure p spin": {"all_electron_a_in_HSE06_MHz": 83.2, "VASP's_error_percent": {"HSE06": 5, "r²SCAN": 40, "PBEsol": 19}}, "VASP's_error_in_b_in_HSE06_percent": 3}}, "²⁹Si": {"I": "1/2", "γ/2π_MHz/T": -8.465, "natural_abundance_percent": 4.6832, "tests_on_radicals": {"with s-like spin": {"all_electron_a_in_HSE06_MHz": -416, "VASP's_error_percent": {"HSE06": 1, "r²SCAN": -5, "PBEsol": 2}}, "with pure p spin": {"all_electron_a_in_HSE06_MHz": -145, "VASP's_error_percent": {"HSE06": 3, "r²SCAN": -15, "PBEsol": 8}}, "VASP's_error_in_b_in_HSE06_percent": -1}}}, "about_the_shells": "No symmetry was imposed on the runs. The approximate point group has those of the crystal's operations that keep the nearby atoms within 0.07 Å (0.2 Å in a flexible network, if its bonds match), and the main spins and their couplings within 15%, in HSE06 or on a mesh if one was run. Spins and tensors are averaged over it, since the supercell and its k-point often have less symmetry than the defect. Where they split like nuclei by more than that, the group found is too low. A shell is the nuclei of one element that lie about as far from the defect's middle and whose principal values match within about 5% of the largest, by symmetry or by chance. Its values are their mean, and its place, neighbours and axis are those of one of them. Only the defect's own atoms, those with the most spin and the most strongly coupled are given, and none that lies nearly as close to the defect's image in the next cell. The values are for one frozen structure, whose spin can be gathered on fewer atoms than ESR finds. A real centre that hops or tunnels between like distortions shows their average, and one on another of the host's sites may differ.", "approximate_point_group": "Cs", "shells": [{"nucleus": "⁵⁹Co", "count": 1, "role": "the defect's own and the one with the most spin in HSE06", "caution": "Some of these results are doubtful; see the notes after them.", "place_Å": "0.00 0.00 0.00", "neighbours": "4 C at 1.98 to 2.00 Å", "spin_on_each_atom": {"HSE06": 2.837, "DD-PBE0": 2.712, "r²SCAN": 2.66, "PBEsol": 2.442, "PBEsol on the mesh": 2.453}, "spin_in_its_sphere_in_HSE06": {"s": 0.009, "p": 0.164, "d": 2.579}, "isotropic_a_MHz": {"HSE06": -90.7, "DD-PBE0": -80.1, "r²SCAN": -63.3, "PBEsol": -58.9, "PBEsol on the mesh": -59.2}, "core's_part_of_a_in_HSE06_MHz": -166, "axial_b_MHz": {"HSE06": 40.9, "DD-PBE0": 40.4, "r²SCAN": 36.4}, "principal_values_in_HSE06_MHz": [-132, -131, -9.01], "axis_of_b_in_HSE06": "0.71 -0.41 0.57", "quadrupole_coupling_eQVzz/h_MHz": {"HSE06": 185, "DD-PBE0": 181, "r²SCAN": 163, "PBEsol": 45.4, "PBEsol on the mesh": 24.9}, "η_in_HSE06": 0.0, "notes_on_the_results": {"caution": ["Between the one k-point and the mesh, PBEsol differs by over a third in this shell's quadrupole coupling, so every method is rough there."]}}, {"nucleus": "¹³C", "count": 3, "place_Å": "1.62 -0.93 -0.65", "from_the_nearest_atom_with_the_most_spin_Å": 1.98, "neighbours": "3 Si at 1.84 to 1.86 Å and 1 Co at 1.98 Å", "spin_on_each_atom": {"HSE06": 0.181, "DD-PBE0": 0.193, "r²SCAN": 0.201, "PBEsol": 0.212, "PBEsol on the mesh": 0.207}, "spin_in_its_sphere_in_HSE06": {"s": 0.007, "p": 0.087}, "isotropic_a_MHz": {"HSE06": 8.75, "DD-PBE0": 7.7, "r²SCAN": 10.6, "PBEsol": 5.6, "PBEsol on the mesh": 6.26}, "core's_part_of_a_in_HSE06_MHz": -4.57, "axial_b_MHz": {"HSE06": 4.06, "DD-PBE0": 4.14, "r²SCAN": 4.29, "PBEsol": 3.91, "PBEsol on the mesh": 3.8}, "principal_values_in_HSE06_MHz": [16.9, 4.93, 4.44], "axis_of_b_in_HSE06": "0.81 -0.47 -0.37"}, {"nucleus": "¹³C", "count": 1, "place_Å": "0.01 0.00 2.00", "from_the_nearest_atom_with_the_most_spin_Å": 2.0, "neighbours": "3 Si at 1.84 to 1.85 Å and 1 Co at 2.00 Å", "spin_on_each_atom": {"HSE06": 0.16, "DD-PBE0": 0.173, "r²SCAN": 0.182, "PBEsol": 0.195, "PBEsol on the mesh": 0.2}, "spin_in_its_sphere_in_HSE06": {"s": 0.007, "p": 0.073}, "isotropic_a_MHz": {"HSE06": 9.72, "DD-PBE0": 9.12, "r²SCAN": 11.8, "PBEsol": 7.81, "PBEsol on the mesh": 7.85}, "core's_part_of_a_in_HSE06_MHz": -3.75, "axial_b_MHz": {"HSE06": 3.59, "DD-PBE0": 3.67, "r²SCAN": 3.81, "PBEsol": 3.4, "PBEsol on the mesh": 3.51}, "principal_values_in_HSE06_MHz": [16.9, 6.56, 5.71], "axis_of_b_in_HSE06": "-0.05 0.03 1.00"}, {"nucleus": "²⁹Si", "count": 3, "place_Å": "1.52 2.66 -0.01", "from_the_nearest_atom_with_the_most_spin_Å": 3.07, "neighbours": "4 C at 1.85 to 1.90 Å", "spin_on_each_atom": {"HSE06": 0.022, "DD-PBE0": 0.025, "r²SCAN": 0.025, "PBEsol": 0.029, "PBEsol on the mesh": 0.028}, "spin_in_its_sphere_in_HSE06": {"s": 0.002, "p": 0.005, "d": 0.007}, "isotropic_a_MHz": {"HSE06": -4.83, "DD-PBE0": -5.42, "r²SCAN": -5.63, "PBEsol": -5.08, "PBEsol on the mesh": -4.74}, "axial_b_MHz": {"HSE06": -0.72, "DD-PBE0": -0.77, "r²SCAN": -0.79, "PBEsol": -0.69, "PBEsol on the mesh": -0.68}, "principal_values_in_HSE06_MHz": [-6.26, -4.29, -3.93], "axis_of_b_in_HSE06": "0.79 0.53 0.31"}, {"nucleus": "¹³C", "count": 3, "place_Å": "3.08 -1.78 -3.15", "from_the_nearest_atom_with_the_most_spin_Å": 4.75, "neighbours": "4 Si at 1.88 to 1.89 Å", "spin_on_each_atom": {"HSE06": 0.018, "DD-PBE0": 0.019, "r²SCAN": 0.021, "PBEsol": 0.022, "PBEsol on the mesh": 0.021}, "spin_in_its_sphere_in_HSE06": {"s": 0.002, "p": 0.009}, "isotropic_a_MHz": {"HSE06": 2.89, "DD-PBE0": 3.07, "r²SCAN": 3.64, "PBEsol": 3.37, "PBEsol on the mesh": 3.37}, "core's_part_of_a_in_HSE06_MHz": -0.42, "axial_b_MHz": {"HSE06": 0.58, "DD-PBE0": 0.62, "r²SCAN": 0.67, "PBEsol": 0.64, "PBEsol on the mesh": 0.63}, "principal_values_in_HSE06_MHz": [4.06, 2.33, 2.29], "axis_of_b_in_HSE06": "0.66 -0.38 -0.65"}, {"nucleus": "²⁹Si", "count": 1, "place_Å": "1.53 -0.88 2.53", "from_the_nearest_atom_with_the_most_spin_Å": 3.08, "neighbours": "4 C at 1.84 to 1.90 Å", "spin_on_each_atom": {"HSE06": 0.017, "DD-PBE0": 0.019, "r²SCAN": 0.018, "PBEsol": 0.024, "PBEsol on the mesh": 0.023}, "spin_in_its_sphere_in_HSE06": {"s": 0.001, "p": 0.005, "d": 0.004}, "isotropic_a_MHz": {"HSE06": -2.65, "DD-PBE0": -3.03, "r²SCAN": -3.14, "PBEsol": -3.39, "PBEsol on the mesh": -3.12}, "axial_b_MHz": {"HSE06": -0.68, "DD-PBE0": -0.76, "r²SCAN": -0.77, "PBEsol": -0.79, "PBEsol on the mesh": -0.79}, "principal_values_in_HSE06_MHz": [-4.01, -2.26, -1.66], "axis_of_b_in_HSE06": "0.79 -0.46 0.40"}, {"nucleus": "¹³C", "count": 2, "place_Å": "-0.01 3.57 -3.16", "from_the_nearest_atom_with_the_most_spin_Å": 4.77, "neighbours": "4 Si at 1.88 to 1.89 Å", "spin_on_each_atom": {"HSE06": 0.013, "DD-PBE0": 0.015, "r²SCAN": 0.016, "PBEsol": 0.02, "PBEsol on the mesh": 0.02}, "spin_in_its_sphere_in_HSE06": {"s": 0.002, "p": 0.006}, "isotropic_a_MHz": {"HSE06": 2.29, "DD-PBE0": 2.47, "r²SCAN": 2.82, "PBEsol": 2.89, "PBEsol on the mesh": 2.81}, "core's_part_of_a_in_HSE06_MHz": -0.31, "axial_b_MHz": {"HSE06": 0.48, "DD-PBE0": 0.52, "r²SCAN": 0.54, "PBEsol": 0.62, "PBEsol on the mesh": 0.63}, "principal_values_in_HSE06_MHz": [3.24, 1.84, 1.79], "axis_of_b_in_HSE06": "0.03 0.79 -0.62"}, {"nucleus": "¹³C", "count": 4, "place_Å": "3.08 -3.56 -0.63", "from_the_nearest_atom_with_the_most_spin_Å": 4.75, "neighbours": "4 Si at 1.87 to 1.89 Å", "spin_on_each_atom": {"HSE06": 0.017, "DD-PBE0": 0.019, "r²SCAN": 0.02, "PBEsol": 0.024, "PBEsol on the mesh": 0.022}, "spin_in_its_sphere_in_HSE06": {"s": 0.001, "p": 0.01}, "isotropic_a_MHz": {"HSE06": 1.8, "DD-PBE0": 1.93, "r²SCAN": 2.47, "PBEsol": 2.35, "PBEsol on the mesh": 3.49}, "core's_part_of_a_in_HSE06_MHz": -0.5, "axial_b_MHz": {"HSE06": 0.63, "DD-PBE0": 0.69, "r²SCAN": 0.73, "PBEsol": 0.8, "PBEsol on the mesh": 0.65}, "principal_values_in_HSE06_MHz": [3.07, 1.19, 1.15], "axis_of_b_in_HSE06": "-0.64 0.75 0.15"}], "agreement_between_methods": {"about": "Each is against HSE06. The overlap is 1 − Σ|s − s′|/Σ(|s| + |s′|) over all atoms, and is 1 where their spins are the same. The counts and the mean are over the shells above that have a principal value of 5 MHz or more in HSE06, and the mean is of the changes' sizes, in the principal value whose axis lies nearest to that of HSE06's largest.", "DD-PBE0": {"overlap_of_the_atoms'_spins": 0.97, "shells_with_the_same_sign_of_a": "4 of 4", "same_strongest_shell": true, "mean_change_in_the_largest_principal_value_percent": 7}, "r²SCAN": {"overlap_of_the_atoms'_spins": 0.96, "shells_with_the_same_sign_of_a": "4 of 4", "same_strongest_shell": true, "mean_change_in_the_largest_principal_value_percent": 17}, "PBEsol": {"overlap_of_the_atoms'_spins": 0.9, "shells_with_the_same_sign_of_a": "4 of 4", "same_strongest_shell": true, "mean_change_in_the_largest_principal_value_percent": 21}}, "host_crystal": {"space_group": "P6_3mc", "primitive_cell_Å": ["3.0779 0.0000 0.0000", "-1.5390 2.6655 0.0000", "0.0000 0.0000 10.0772"], "supercell_matrix": [[0, 4, 0], [2, -1, -1], [-5, -2, 0]], "nearest_image_Å": 12.3}, "run_times": ["a rough start in PBEsol or PBEsol+U, an HSE06 relaxation, and the couplings in HSE06 and then in the three other methods, and in PBEsol on a mesh, in VASP (160 atoms): 3,683 s on 16 vCPUs (Intel Xeon).", "a rough start in PBEsol or PBEsol+U and an HSE06 relaxation of the other state, in VASP (160 atoms): 1,532 s on 16 vCPUs (AMD EPYC)."]}